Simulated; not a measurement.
{"formula": "Hg6Si2O7", "space_group": "C2/m", "property": "point defect", "of": {"defect": "Cl on O's site", "site": ["O", "8j", 0.1937, 0.1766, 0.262]}, "method": {"name": "r²SCAN supercell at one k-point, searched from several starting structures in PBEsol, relaxed in VASP, given its energies by single points in our DFT code, corrected for its size, and set against HSE06's band edges", "program": "VASP 6.6.1 for the supercells' structures, with our DFT code for their energies, our DFT code for the band edges and the permittivity, and pydefect 0.10.1 for the correction", "known_error": "Twenty donors' levels were 0.15 eV from measured ones on average, but the seven deeper than 0.1 eV were 0.4 off and the worst 1.4; formation energies were 0.5 eV off for Schottky and Frenkel pairs, nearly all in halides, and a like calculation of neutral oxygen vacancies was 0.8 eV off. All those tests but the oxygen vacancies' had VASP's energies for the supercells, and not our DFT code's. The cells weren't relaxed again in our DFT code, which would usually change the energies only slightly. A capture's relaxation and emission peak are more sensitive to that."}, "notes": ["Only the nearest neighbours are listed, so longer bonds may be left out.", "The remaining notes are on the crystal's structure and ground state.", "The gap in r²SCAN is typically 20 to 30% too narrow, by our tests."], "caution": "Some of these results are doubtful; see the notes after them.", "structure": {"cell": {"a": 11.818, "b": 7.634, "c": 6.1, "beta": 111.57}, "sites": [["Hg", "4i", 0.3853, 0, 0.9528], ["Hg", "8j", 0.116, 0.26, 0.5831], ["Si", "4i", 0.1474, 0, 0.1031], ["O", "2a", 0, 0, 0], ["O", "4i", 0.1944, 0, 0.8805], ["O", "8j", 0.1937, 0.1766, 0.262]], "relaxed_in": "r²SCAN", "starting_structure": "a measured one from the Crystallography Open Database"}, "values": {"host_band_gap_eV": 2.36, "stable_charges": [1, -1], "transition_levels": [{"charges": "+1/-1", "above_valence_band_eV": 1.84, "below_conduction_band_eV": 0.52}], "formation_energy_with_fermi_level_at_valence_band_top_eV": {"+1": 1.08, "0": 3.07, "-1": 4.77}, "formation_energy_with_fermi_level_in_mid_gap_eV": 2.26, "growth_for_these_energies": {"chemical_potentials_from_elements_at_0_K_eV": {"Cl": -1.42, "O": -0.99}, "in_equilibrium_with": ["elemental Hg", "solid SiO₂ from the Materials Project", "solid HgCl from the Materials Project"]}, "capture_of_a_carrier": {"charge_before": -1, "captures": "hole", "zero_phonon_line_eV": 1.69, "relaxation_energy_eV": 0.32, "mean_phonon_energy_meV": 32, "huang_rhys_factor": null, "classical_barrier_to_nonradiative_capture_eV": null, "emission_peak_if_radiative_eV": 1.38, "emission_width_at_300_K_eV": 0.32}}, "ground_state": {"method": "r²SCAN", "program": "our DFT code", "energy_above_hull_meV_per_atom": 0, "magnetic_order": "none"}, "notes_on_the_results": {"notes": ["Charges from +1 to −1 were calculated, in a supercell of 60 atoms whose images lie 9.8 Å apart. There, at one mean-value k-point, away from Γ, VASP relaxed 13 defect structures with PBEsol, and then, with r²SCAN, the best at each charge that the defect held. A relaxation stops, often at its first step in the second functional, once it is predicted to gain under 4 meV more in the first or 8 meV in the second, and that gain is counted. One that runs out of steps may have up to 50 meV left. The size correction (after Kumagai and Oba) uses a static permittivity of 10.2 to 12.5 by axis. Of three sites it is on the one that is lowest at a charge of +1, by 0.03 and 1.93 eV in PBEsol. Its other charges were started only there, and on another site its levels may differ.", "Aligned by the mean electrostatic potential, HSE06's valence-band top lies 0.31 eV below r²SCAN's, and its conduction-band bottom 0.22 eV above r²SCAN's, whose gap is 1.83 eV with the supercell's settings. These values leave out spin–orbit coupling, which hardly changes the ground state's gap. Unless it is said below, a deep level stays put while those edges move, so its depth changes by that edge's shift.", "The formation energies and levels are from single points in our DFT code with r²SCAN, at the same k-point, on the structures that VASP relaxed: the perfect cell's and the defect's at charges of +1, 0 and −1. The elements' energies are our DFT code's too, as the chemical potentials are. The structures, the spins, the orbitals that decide which states count and the relaxation that follows a capture are VASP's. So are r²SCAN's own gap and band edges above.", "The level (+1/−1) takes more than one electron at once (negative U), and there the charge 0 lies 0.15 eV higher.", "At a charge of +1, it has 1 Si at 2.11 Å, where O had 1 Si at 1.63 Å. At a charge of −1, it has 1 Si at 2.09 Å, where O had 1 Si at 1.63 Å, and lies 0.6 Å off the site, and one Hg atom has moved 1.7 Å away from the defect's site.", "By these energies the crystal can't form from O₂ at 1000 K and 1 bar (−1.10 eV for O), so the growth that needs the least of that gas is taken, whether or not it is the best.", "At a charge of −1 the defect can capture a hole from the valence-band top, which frees 1.69 eV. The atoms then move, by 6.5 amu^½ Å in mass-weighted distance, and give 0.32 eV to phonons, so the emission peaks at 1.38 eV. Of that relaxation, 0.14 eV is the correction for the cell's size, mostly for the ions' polarisation beyond it. The motion and its forces are only those within the cell. By the forces that set off that motion, the phonons' mean energy is 32 meV. That makes the band 0.24 eV wide at half its height in the cold, and 0.32 eV at 300 K. The classical barrier to capture and the Huang–Rhys factor are too sensitive to the small forces that were left on the initial structure to be given. Any error in HSE06's gap passes into these energies. This capture is at the level (0/−1), 1.69 eV above the valence-band top and 0.66 eV below the conduction-band bottom. That isn't among the levels above, since the state at a charge of 0 misses being stable by 0.15 eV where it comes nearest. In that state, with one unpaired electron and 52% of the atoms' spin on two Hg and one O, it has 1 Si at 2.09 Å, where O had 1 Si at 1.63 Å, and lies 0.5 Å off the site, and one Hg atom has moved 1.5 Å away from the defect's site. Stiff modes rule the phonons' mean energy, and far softer ones the atoms' motion, so a Huang–Rhys factor made from that energy couldn't be trusted. In our tests in GaN, this method's emission peaks were 0.15 to 0.9 eV too low.", "The supercell's shape and volume were held, and the strain around this Cl reaches its images, so the formation energies may be too high or too low."]}, "run_times": {"this_property": ["Our DFT code, r²SCAN single point, 6 runs: from 9 s (15 atoms, 36 k-points) to 2.3 min (60 atoms, 1 k-point, spin-polarised) on 4 vCPUs, summing to 6.5 min.", "Our DFT code, HSE06 single point with band energies (15 atoms, 36 k-points, bands at 4 k-points): 2.0 min on 16 vCPUs (Intel Xeon).", "Our DFT code, r²SCAN single point with band energies (15 atoms, 75 k-points, bands at 4 k-points): 19 s on 4 vCPUs (Intel Xeon).", "Our DFT code, r²SCAN DFPT Γ-point phonons, permittivity and Born charges with their ground state (15 atoms, 60 k-points, further k-points of its own for the field's response): 45 s on 16 vCPUs (AMD EPYC).", "pydefect, finite-size charge corrections, 13 runs: 2 to 4 s each on 4 vCPUs (Intel Xeon), summing to 35 s.", "Its runs, timed or not, include those on the perfect crystal, and any on an element, but not those behind its hull of competing phases."]}}